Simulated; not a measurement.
{"formula": "ZrRuGe2", "space_group": "Pbam", "property": "orbital make-up of the electronic states", "method": {"name": "r²SCAN, with Löwdin's projections of the states", "program": "our DFT code", "known_error": "In our tests on 61 crystals, our DFT code and VASP agreed within 0.05 eV on a centre and 1 point on a share nine times in ten, but another choice of orbitals often changes a share by 10 to 60% of itself, and typically moves a centre by 0.1 eV, or by 0.3 for an early metal's d and 0.7 for a metal's p."}, "notes": ["Our DFT code projects the states on free atoms' orbitals, made orthogonal by Löwdin's method, and our own script averages over energy, so counts and shares are approximate.", "A shell's centre is the mean energy of the middle 80% of its filled states, over all its element's atoms, and its marks are the means around their 10% and 90% points. Its count includes its share of the bonds, so a formally empty shell has one too.", "Energies are from the Fermi level, and states are counted down to −12 eV, or −17 for Zr 4d, Ge 4s and Ge 4p. A shell may have gaps between its marks, so its centre is a mean and needn't be a level. Weight in a distant band can pull a mark far out, and the centre too.", "Densities of states are of both spins, and are converged to about 5%, except beside narrow peaks and in dips. Those at the Fermi level are averaged over about 0.1 eV, so beside a steep edge they take in its tail.", "The rest of the states lies in shells that aren't named, such as most elements' outer s, or in no orbital, as between the atoms. Most metals' empty p shells aren't projected on, so their neighbours' counts and shares take in part of that weight."], "values": {"filled_shells": {"Zr 4d": {"electrons_per_atom": 3.1, "centre_eV": -2.68, "lower_mark_eV": -7.1, "upper_mark_eV": -0.5}, "Ru 4d": {"electrons_per_atom": 7.4, "centre_eV": -2.84, "lower_mark_eV": -5.5, "upper_mark_eV": -0.8}, "Ge 4s": {"electrons_per_atom": 1.3, "centre_eV": -9.34, "lower_mark_eV": -11.5, "upper_mark_eV": -5.1}, "Ge 4p": {"electrons_per_atom": 2.7, "centre_eV": -3.81, "lower_mark_eV": -7.4, "upper_mark_eV": -1.4}}, "states_at_the_fermi_level_per_eV_per_atom": 0.4, "mean_states_per_eV_per_atom_in_ranges_from_the_fermi_level": {"−1.5 to 0 eV": 0.53, "−0.3 to 0 eV": 0.35, "0 to 0.3 eV": 0.5, "0 to 1.5 eV": 0.51}, "shares_at_the_fermi_level_percent": {"Zr 4d": 42, "Ru 4d": 38, "Ge 4p": 15, "Ge 4s": 2, "the rest": 3}, "states_at_the_fermi_level_per_eV_per_atom_of_its_element": {"Zr 4d": 0.67, "Ru 4d": 0.6, "Ge 4s": 0.015, "Ge 4p": 0.12}}, "structure": {"cell": {"a": 9.319, "b": 10.483, "c": 8.047}, "sites": [["Zr", "4g", 0.1632, 0.1796, 0], ["Zr", "8i", 0.1757, 0.4494, 0.2411], ["Ru", "4e", 0, 0, 0.2473], ["Ru", "8i", 0.0916, 0.741, 0.2528], ["Ge", "4g", 0.0399, 0.6148, 0], ["Ge", "4g", 0.1304, 0.8963, 0], ["Ge", "4h", 0.0379, 0.6137, 0.5], ["Ge", "4h", 0.1307, 0.9005, 0.5], ["Ge", "8i", 0.1582, 0.1805, 0.3472]], "relaxed_in": "r²SCAN", "starting_structure": "a calculated one from the Materials Cloud three-dimensional crystals database, as copied in the data set Massive Atomic Diversity"}, "ground_state": {"method": "r²SCAN", "program": "our DFT code", "energy_above_hull_meV_per_atom": 0, "magnetic_order": "none"}, "notes_on_the_results": {"notes": ["Within 1.5 eV of the Fermi level the density of states, per eV and atom and averaged over about 0.1 eV, is highest (0.66) at +0.40 eV. Within 1.5 eV of the Fermi level it is lowest (0.34) at −0.15 eV."]}, "run_times": {"this_property": ["Our DFT code, r²SCAN single point with density of states (48 atoms, 80 k-points, 392-point k-mesh for the density of states): 8.1 min on 16 vCPUs (AMD EPYC)."]}}